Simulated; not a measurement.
{"formula": "CdInPuBr6", "space_group": "P-31c", "property": "electric field gradients and quadrupole couplings", "method": {"name": "r²SCAN+U (U = 1 eV on Pu)", "program": "dft", "known_error": "In our tests on 74 crystals, none a known magnet or with a U, 83 quadrupole couplings lay typically 10% from the measured ones, but small ones can be far off, and in four salts with nearly degenerate d orbitals Fe's Mössbauer splittings were mostly 1.6 to 3 times too large."}, "notes": ["The gradients are for atoms at rest. Vzz is the tensor's principal value of largest size. A coupling is the size of eQVzz/h, for the isotope's tabulated quadrupole moment Q (Stone, IAEA, INDC(NDS)-0833, 2021).", "Spin–orbit coupling is left out, which can move the gradients at and beside In and Pu. In our tests it moved some heavy elements' by next to nothing, and Bi's in Bi₂Se₃ by over half.", "The remaining notes are on the crystal's structure and ground state.", "r²SCAN+U can choose the wrong magnetic order, or give one to a crystal that really has none."], "caution": "Some of these results are doubtful; see the notes after them.", "values": {"sites": {"Cd": {"Vzz_1e21_V_per_m2": 0.26, "asymmetry": 0.9}, "In": {"Vzz_1e21_V_per_m2": -0.6, "asymmetry": 0.61, "isotope": "115In", "quadrupole_coupling_size_MHz": 11.1, "highest_NQR_line_MHz": 1.8}, "Pu": {"Vzz_1e21_V_per_m2": null}, "Br": {"Vzz_1e21_V_per_m2": -14.0, "asymmetry": 0.51, "isotope": "79Br", "quadrupole_coupling_size_MHz": 105, "highest_NQR_line_MHz": 54.6}}}, "structure": {"cell": {"a": 7.331, "c": 14.175}, "sites": [["Cd", "2c", "1/3", "2/3", 0.25], ["In", "2b", 0, 0, 0], ["Pu", "2d", "2/3", "1/3", 0.25], ["Br", "12i", 0.0106, 0.3701, 0.1355]], "relaxed_in": "r²SCAN+U (U = 1 eV on Pu)", "starting_structure": "a calculated one from the Alexandria database"}, "ground_state": {"method": "r²SCAN+U", "program": "dft", "energy_above_hull_meV_per_atom": 21, "magnetic_order": "ferromagnetic", "kind_of_order_is_decided_in_this_method": false}, "notes_on_the_results": {"notes": ["In 10²¹ V/m², Vzz comes out as +8.21 (asymmetry 0.35) at Pu. That isn't given as a value, since the f shell may be partly filled, and this calculation can't be relied on for which of its orbitals are filled.", "By Löwdin's projections, Br's p orbital along the axis of Vzz holds 1.88 electrons, and the two across it 1.77 each on average. These counts move charge from anions to cations, so they compare only between sites with like neighbours, and to about 0.03 electron. In our tests an imbalance of under 0.2 electron followed the gradient poorly.", "The gradients are those of the magnetic state, whose order, uneven filling of the orbitals or slight distortion can give a site a gradient or an asymmetry that the structure's symmetry forbids. Where it makes a site's atoms differ, the largest is given. Vzz runs from −14.0 to −12.9 at Br. An NQR line leaves out the hyperfine field of that order, which would split it.", "Where the asymmetry is near 1, Vzz's sign and axis say little.", "The remaining notes are on the crystal's structure and ground state.", "The ground state's moments on plutonium are the spins alone, without the orbital moments that spin–orbit coupling brings. The real moments on plutonium, and their order, may be quite different, or they may vanish.", "The magnetic order is undecided, since the lowest states are too close to rank with confidence. The spins lie 7.3 Å or more apart and hardly couple, so they would be paramagnetic at all but the lowest temperatures.", "The gap depends on the order: in r²SCAN+U and on the same k-points, another state, with opposed spins and no net moment, has a gap that is 0.07 eV wider.", "An order of the f orbitals strains the crystal by up to 0.3% and shifts atoms by up to 0.02 Å, which is averaged out in the structure that is given.", "The electrons with a U may settle in several states, and this is the lowest that a search found in this cell."]}, "run_times": {"this_property": ["r²SCAN+U single point with electric field gradients (18 atoms, 60 k-points, spin-polarised): 75 s on 16 vCPUs (Intel Xeon).", "r²SCAN+U single point (18 atoms, 60 k-points, spin-polarised): 88 s on 16 vCPUs (Intel Xeon).", "Together these used 43 vCPU-minutes."]}}